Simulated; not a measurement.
{"formula": "C18H10BrFNNiS10", "space_group": "P1", "property": "effective masses", "method": {"name": "r²SCAN+rVV10 without spin–orbit coupling or phonons, as the bare bands' conductivity masses, averaged over each edge's carriers at 300 K", "program": "The DFT code and BoltzTraP2 26.3.1"}, "notes": ["A carrier's mass is the harmonic mean over directions.", "The distance to the next band is the least at one k-point, among the states within 0.1 eV of the edge.", "The moments are held in their order, which a real crystal may have lost at 300 K. Another order, even of nearly the same energy, can halve or double a heavy mass.", "Values are capped at 50 mₑ. A heavier mass is only rough, and the interpolation's noise can make it far too light.", "The remaining notes are on the crystal's structure and ground state.", "r²SCAN+rVV10 can choose the wrong magnetic order, or give one to a crystal that really has none."], "caution": "Some of these results are doubtful; see the notes after them.", "values": {"electron_mass_mₑ": "over 50", "electron_masses_by_direction_mₑ": {"at 20° from [1−11]": "over 50", "at 15° from [11−1]": "over 50", "at 13° from [011]": "over 50"}, "electron_density_of_states_mass_mₑ": 11, "effective_density_of_conduction_states_at_300_K_per_cm3": 9.8e+20, "distance_to_the_next_conduction_band_of_its_spin_eV": 0.65, "hole_mass_mₑ": 19, "hole_masses_by_direction_mₑ": {"at 5° from [01−1]": 7.2, "at 4° from the normal to the bc plane": "over 50", "at 9° from [011]": "over 50"}, "hole_density_of_states_mass_mₑ": 10, "effective_density_of_valence_states_at_300_K_per_cm3": 8e+20, "distance_to_the_next_valence_band_of_its_spin_eV": 0.44}, "structure": {"cell": {"a": 6.177, "b": 9.466, "c": 11.38, "alpha": 67.42, "beta": 77.56, "gamma": 88.72}, "sites": [["N", "1a", 0.0084, 0.0028, -0.0052], ["H", "1a", 0.2346, 0.9771, 0.8394], ["H", "1a", 0.2278, 0.1138, 0.1907], ["H", "1a", 0.3053, 0.1228, 0.9651], ["H", "1a", 0.3612, 0.4818, 0.5254], ["H", "1a", 0.3959, 0.2204, 0.6857], ["H", "1a", 0.6025, 0.8665, 0.2638], ["H", "1a", 0.6501, 0.4127, 0.6562], ["H", "1a", 0.7078, 0.8808, 0.0354], ["H", "1a", 0.8666, 0.9864, 0.3441], ["H", "1a", 0.9528, 0.9291, 0.8526], ["Ni", "1a", 0.4992, 0.9958, 0.5487], ["C", "1a", 0.0047, 0.4613, 0.5813], ["C", "1a", 0.0467, 0.1707, 0.7629], ["C", "1a", 0.0654, 0.0121, 0.8582], ["C", "1a", 0.1064, 0.0622, 0.1609], ["C", "1a", 0.1532, 0.068, 0.0354], ["C", "1a", 0.2152, 0.4103, 0.5899], ["C", "1a", 0.2334, 0.2646, 0.6807], ["C", "1a", 0.3338, 0.2682, 0.349], ["C", "1a", 0.3717, 0.5536, 0.1861], ["C", "1a", 0.4562, 0.6714, 0.7561], ["C", "1a", 0.5351, 0.3256, 0.3508], ["C", "1a", 0.609, 0.4514, 0.9345], ["C", "1a", 0.6563, 0.7303, 0.7582], ["C", "1a", 0.76, 0.9236, 0.2014], ["C", "1a", 0.8153, 0.9311, 0.0749], ["C", "1a", 0.814, 0.3726, 0.6625], ["C", "1a", 0.8408, 0.2291, 0.7514], ["C", "1a", 0.9069, 0.99, 0.2453], ["S", "1a", 0.1823, 0.3971, 0.248], ["S", "1a", 0.244, 0.0806, 0.4426], ["S", "1a", 0.3025, 0.7801, 0.6487], ["S", "1a", 0.3281, 0.7215, 0.0776], ["S", "1a", 0.376, 0.4849, 0.8679], ["S", "1a", 0.6061, 0.5174, 0.2508], ["S", "1a", 0.6476, 0.2872, 0.0484], ["S", "1a", 0.6973, 0.2112, 0.4495], ["S", "1a", 0.7512, 0.9147, 0.6576], ["S", "1a", 0.801, 0.6075, 0.8672], ["Br", "1a", 0.9727, 0.6531, 0.4513], ["F", "1a", 0.6573, 0.1393, 0.8296]], "relaxed_in": "r²SCAN+rVV10", "starting_structure": "a measured one from the Crystallography Open Database"}, "ground_state": {"method": "r²SCAN+rVV10", "program": "dft", "energy_above_hull_meV_per_atom": 264, "magnetic_order": "antiferromagnetic"}, "notes_on_the_results": {"notes": ["Electrons: 58 mₑ at 20° from [1−11], 92 at 15° from [11−1] and 760 at 13° from [011], with a harmonic mean of 100. Their density-of-states mass, with all bands and valleys, is 11.5 mₑ. At the edge's own wavevector, the next band of its spin lies 0.67 eV higher. Among the states within 0.1 eV of the edge, that vertical distance falls to about 0.65 eV.", "Holes: 7.22 mₑ at 5° from [01−1], 67 at 4° from the normal to the bc plane and 360 at 9° from [011], with a harmonic mean of 19.2. Their density-of-states mass, with all bands and valleys, is 10.1 mₑ. At the edge's own wavevector, the next band of its spin lies 0.52 eV lower. Among the states within 0.1 eV of the edge, that vertical distance falls to about 0.44 eV.", "The gap of these bands, 0.39 eV, is well under HSE06's, 0.83, so their edges may be other states than the real ones, or have other shapes.", "The magnetic cell is twice as large as the crystal's primitive cell. That folds the bands, so the next band can be the same one, brought from another wavevector.", "The interpolation failed our checks on a uniform k-mesh of 56 points, so these masses are from one of 140, with any finer points near the band edges.", "The remaining notes are on the crystal's structure and ground state.", "In r²SCAN+rVV10, a gap as narrow as this crystal's is often half the real one, or less."], "on_the_method": {"known_error": "We have no test on magnets or on crystals of molecules or on bands as narrow as its electrons' and holes', whose masses depend strongly on the functional, and whose real carriers often hop as small polarons."}}, "run_times": {"this_property": ["r²SCAN+rVV10 single point with band energies, 11 runs (84 atoms, 36 k-points, spin-polarised): from 86 s (bands at 30 k-points) to 26 min (bands at 320 k-points) on 16 vCPUs, summing to 2.2 h.", "BoltzTraP2, band interpolation and Boltzmann transport, 2 runs (84 atoms, 6 bands): 2 s (96 irreducible k-points) and 2 s (477 irreducible k-points) on 4 vCPUs (AMD EPYC).", "Together these used 35 vCPU-hours."]}}